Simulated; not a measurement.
{"formula": "Li3Pb2NpS6", "space_group": "C2/m", "property": "Mössbauer parameters", "of": {"nucleus": "237Np"}, "method": {"name": "r²SCAN", "program": "dft", "known_error": "In our tests its isomer shifts missed 6 measured ones by 6 mm/s on average, of a range of 92."}, "notes": ["The parameters are for atoms at rest. They are calculated with harder PAW data than usual. Velocities are for the γ ray of 59.54 keV. The coupling is eQVzz, for the ground level's tabulated quadrupole moment Q of +3886 mb (Stone, IAEA, INDC(NDS)-0833, 2021).", "The isomer shift is against NpAl₂, from the density at the nucleus by a straight line that is fitted to the measured shifts of 6 sites. So few sites, of which only one is in a metal, make the known error itself unsure. The one of Np(VI) was missed by 16 mm/s when it was left out of the fit. We haven't compared this nucleus's calculated couplings with measured ones.", "Spin–orbit coupling is left out, which can move the gradients at and beside Pb and Np. In our tests it moved some heavy elements' by next to nothing, and Bi's in Bi₂Se₃ by over half.", "The gradients are those of the magnetic state, whose order, uneven filling of the orbitals or slight distortion can give a site a gradient or an asymmetry that the structure's symmetry forbids.", "The remaining notes are on the crystal's structure and ground state.", "A partly filled 5f shell has several states in r²SCAN, and a calculation can end in one that is up to 0.1 eV per atom above the lowest, with another gap and another ranking of the magnetic orders.", "The ground state's moments on neptunium are the spins alone, without the orbital moments that spin–orbit coupling brings. The real moments on neptunium, and their order, may be quite different, or they may vanish.", "r²SCAN puts the filled 5f levels of neptunium too high and the empty ones too low, so the real gap may be much wider than r²SCAN's.", "With spin–orbit coupling a gap in r²SCAN is usually too narrow, so it needn't be nearer the real one than the gap without.", "r²SCAN can choose the wrong magnetic order, or give one to a crystal that really has none."], "values": {"sites": {"Np": {"isomer_shift_mm_per_s": -20, "quadrupole_coupling_mm_per_s": null}}}, "structure": {"cell": {"a": 6.984, "b": 12.537, "c": 6.51, "beta": 109.23}, "sites": [["Li", "2a", 0, 0, 0], ["Li", "4g", 0, 0.3699, 0], ["Pb", "4h", 0, 0.1726, 0.5], ["Np", "2d", 0, 0.5, 0.5], ["S", "4i", 0.2626, 0, 0.7414], ["S", "8j", 0.2267, 0.3537, 0.7568]], "relaxed_in": "r²SCAN", "starting_structure": "a calculated one from the Alexandria database"}, "ground_state": {"method": "r²SCAN", "program": "dft", "energy_above_hull_meV_per_atom": 50, "magnetic_order": "antiferromagnetic"}, "notes_on_the_results": {"notes": ["At Np the calculation gives a quadrupole coupling eQVzz of +10.86 mm/s, from Vzz = +5.55 at 49° to its shortest bond (to S) and η = 0.09, with Vzz in 10²¹ V/m².", "No quadrupole coupling is given as a value, since the f shell may be partly filled, and this calculation can't be relied on for which of its orbitals are filled.", "No hyperfine field is given, since at Np it usually comes mostly from the 5f electrons' orbital moment, which needs spin–orbit coupling."]}, "run_times": {"this_property": ["r²SCAN single point with electric field gradients (24 atoms, 75 k-points, spin-polarised, 800 eV cutoff): 1.7 min on 16 vCPUs (Intel Xeon)."]}}